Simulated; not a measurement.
{"formula": "SrCaW2O8", "space_group": "I-4m2", "property": "band gap", "method": {"name": "HSE06, without phonons or spin–orbit coupling, but for the values that name the coupling", "program": "dft"}, "notes": ["The change that spin–orbit coupling makes to the gap is from HSE06 made self-consistent with it."], "structure": {"cell": {"a": 7.539, "c": 6.753}, "sites": [["Sr", "2a", 0, 0, 0], ["Ca", "2c", 0, 0.5, 0.25], ["W", "2b", 0, 0, 0.5], ["W", "2d", 0, 0.5, 0.75], ["O", "8i", 0.1882, 0, 0.6594], ["O", "8i", 0.3168, 0, 0.0849]], "relaxed_in": "r²SCAN", "starting_structure": "a calculated one from the Alexandria database"}, "values": {"band_gap_eV": 6.09, "gap_type": "direct", "valence_top_at": "Γ", "conduction_bottom_at": "Γ", "least_direct_gap_eV": 6.09, "band_gap_with_spin_orbit_eV": 6.09, "least_direct_gap_with_spin_orbit_eV": 6.09}, "ground_state": {"method": "r²SCAN", "program": "dft", "energy_above_hull_meV_per_atom": 63, "band_gap_eV": 4.99, "band_gap_with_spin_orbit_eV": 4.98, "magnetic_order": "none"}, "notes_on_the_results": {"on_the_method": {"known_error": "In our tests on 35 oxides of early transition metals to which it gave over 4 eV, HSE06's gap was always wider than the measured one, mostly an edge of absorption, by 1.0 eV on average."}}, "run_times": {"this_property": ["HSE06 single point with band energies (12 atoms, 3×3×3 k-mesh, bands at 4 k-points): 13 s on 16 vCPUs (AMD EPYC).", "HSE06 single point (12 atoms, 3×3×3 k-mesh): 10 s on 16 vCPUs (AMD EPYC).", "HSE06+SOC single point (12 atoms, 3×3×3 k-mesh): 48 s on 16 vCPUs (AMD EPYC).", "Together these used 19 vCPU-minutes."]}}